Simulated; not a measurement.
{"material": "amorphous SiO₂/largely crystalline HfO₂ with an oxide layer of 50% Ba and 50% Y, at 3.6×10¹⁴ cations/cm²", "family": "thinner and thicker dipole layers between amorphous silica and largely crystalline hafnia", "design": {"dopant": "Y", "codopant": "Ba", "share": 50, "cations": 4}, "added_cations_1e14_per_cm2": {"Ba": 1.81, "Y": 1.81}, "method": "Learned potentials made this structure. NEP89 quenched the two films, and PET-MAD relaxed them, and then, with every mass set to 25 u, melted the middle of the stack at 5000 K, held it at 3200 K for 4.5 ps, cooled it to 1400 K in 9 ps and then to 100 K, and relaxed it. r²SCAN at 500 eV (PAW, Γ point, dipole correction) then relaxed it for up to 12 steps, towards 0.12 eV/Å. Atoms tagged 0 stayed where the potentials put them, and those tagged 2 moved as one body. The undoped stacks' and crystalline oxides' values were calculated beforehand in the DFT code, with the same PAW files. A threshold shift is the vacuum step of a blank, which is the same stack with a layer of HfO₂, less this stack's. The blank's layer has as many cations as this one. What HSE06 adds to the blank is taken from a blank with eight. No cell was tested for whether bonds still join the silica to the hafnia.", "check_against_measurements": "At this dose the method failed its check. With La, Al and Y, mean shifts from the blank were 0.165 V off, where predicting no shift gives 0.166, though the three came out in the measured order. From the stack with no layer, which wasn't the check's zero, they were 0.05 V off. The measured values were interpolated or scaled from other doses, and the other elements and quantities are unchecked at this one. No measured shift was compared for Ba. Measured with Y alone, in other stacks: −0.14 V for 0.1 nm of its oxide, and −0.22 V for 0.7 nm (Zheng et al., IEEE Transactions on Electron Devices, 2022).", "limits": "There is no silicon channel, gate metal or fixed charge, and the layer was put at the interface by hand. The potentials have no explicit long-range electrostatics. PET-MAD's energies favour large dipoles more than r²SCAN's do, so it probably exaggerates differences between layers. The slab's free faces can set its gap. The melt's height is fixed by an assumed volume for each oxide, which the added thickness mostly repeats.", "note": "This is one small glass. Its step scatters from glass to glass by 0.6 to 1.2 V, depending on the layer, so only the mean of many is a prediction. A state's shares are as the DFT code divides it among the atoms, and another division would give other shares.", "zero_of_the_shifts": "The blank only adds HfO₂ to HfO₂, which should shift nothing, yet its vacuum step lies 0.21 ± 0.05 V from that of the stack with no layer, for an unknown cause. So the zero of these shifts is unsure by about that much, and those from the blank were mostly more negative than the measured ones.", "threshold_shift_of_all_cells_V": {"mean": -0.535, "standard_error": 0.074, "cells": 128, "mean_from_the_stack_with_no_layer": -0.322}, "r2SCAN": {"vacuum_step_hafnia_less_silica_eV": -0.976, "slab_gap_eV": 4.328, "highest_filled_state_shares": {"O": 0.94, "Si": 0.0, "Hf": 0.05, "Ba": 0.0, "Y": 0.02}, "lowest_empty_state_shares": {"O": 0.4, "Si": 0.0, "Hf": 0.6, "Ba": 0.0, "Y": 0.0}, "threshold_shift_V": -0.756, "largest_force_left_eV_per_angstrom": 0.107, "dopants": {"Ba": {"effective_coordination_number": 4.9, "oxygen_bond_angstrom": 2.659, "share_of_its_oxygens_on_Si": 0.3, "share_of_its_oxygens_on_Hf": 0.9}, "Y": {"effective_coordination_number": 4.45, "oxygen_bond_angstrom": 2.23, "share_of_its_oxygens_on_Si": 0.33, "share_of_its_oxygens_on_Hf": 0.67}}, "Si_O_Si_bridges": 45, "oxygens_on_one_Si": 6, "O_O_bonds": 0}, "structure_from_the_learned_potentials": {"cell_angstrom": [10.5, 10.5, 28.0], "elements": "O O O O Si O O Si Si Si O O Si O O O O Si Si O O O O O Si Si O Si O O O O O Si Si Si O Si Si Si Si O O O O O O Si O O O O O O O O O O Si Si Si O O Si O O Si O O O Si O O O O O Hf O O Hf O O O O Hf O O O O O O O Hf O Hf O Hf O O Hf O O Hf Hf Hf Hf O Hf Hf O O Hf O O Hf O O O O O O Hf Hf O Hf O O O O O Hf Hf Hf O O Hf O Hf O O Hf O O O Ba O O O Y O O Y Ba", "tags": "101101000001100010010001011001010111111110001101100101011110111010010001211112222122122111112211122211121112211212122121211121121212222212211222111111111", "positions_angstrom": [[2.499, 6.831, 10.157], [8.428, 9.501, 7.385], [1.184, 2.515, 9.638], [3.223, 5.929, 17.126], [6.46, 1.243, 5.909], [7.107, 6.53, 11.365], [7.334, 5.438, 5.626], [0.918, 10.482, 6.423], [5.293, 10.36, 8.154], [8.407, 6.592, 6.084], [3.147, 2.494, 5.992], [0.49, 6.025, 13.153], [6.483, 7.914, 10.814], [2.041, 4.934, 5.962], [6.105, 4.55, 7.876], [6.341, 0.931, 7.501], [5.187, 10.435, 9.749], [0.314, 2.493, 8.236], [7.405, 8.448, 8.081], [1.634, 9.916, 10.331], [0.814, 1.424, 7.146], [8.409, 8.034, 5.254], [5.873, 8.886, 7.692], [4.589, 5.142, 10.099], [0.693, 5.272, 6.83], [5.208, 10.34, 11.367], [5.616, 1.344, 11.928], [3.574, 0.929, 6.037], [9.287, 2.164, 8.629], [5.286, 2.732, 9.631], [3.861, 0.274, 7.513], [3.752, 10.0, 11.906], [2.281, 0.068, 5.525], [0.509, 9.431, 9.244], [1.178, 5.784, 14.634], [10.443, 5.038, 12.022], [6.759, 3.72, 11.564], [1.014, 6.587, 9.604], [9.019, 1.228, 9.919], [7.282, 5.162, 12.214], [2.153, 10.231, 11.862], [7.872, 6.982, 7.576], [10.147, 10.115, 5.475], [5.003, 0.852, 5.239], [6.265, 9.182, 11.84], [0.132, 7.93, 9.657], [0.218, 3.897, 7.495], [6.303, 2.357, 10.828], [1.852, 1.358, 12.03], [9.927, 5.966, 6.059], [1.153, 6.205, 8.057], [5.004, 7.641, 10.214], [7.592, 0.254, 5.249], [3.998, 7.989, 15.253], [3.555, 4.084, 8.003], [7.469, 1.391, 10.25], [3.946, 6.372, 12.305], [8.874, 4.821, 12.32], [0.81, 2.308, 11.227], [6.264, 4.364, 6.244], [3.965, 6.496, 10.737], [9.679, 10.306, 9.557], [0.195, 5.515, 10.5], [4.898, 4.13, 8.916], [9.792, 1.742, 11.256], [6.743, 2.852, 5.794], [3.355, 4.049, 6.377], [0.787, 3.637, 12.159], [0.94, 9.397, 7.627], [4.732, 4.597, 5.689], [8.635, 9.6, 5.776], [7.496, 8.458, 9.683], [4.578, 9.529, 20.946], [5.957, 0.783, 18.996], [8.499, 0.849, 19.127], [6.037, 4.176, 18.701], [9.753, 4.187, 17.275], [7.347, 0.782, 22.705], [2.049, 9.527, 20.74], [0.807, 2.529, 22.328], [7.346, 7.785, 22.717], [8.073, 7.806, 18.988], [7.346, 4.278, 22.712], [4.903, 4.283, 22.754], [2.287, 9.298, 15.066], [4.903, 7.777, 22.757], [4.582, 2.531, 20.941], [2.425, 4.755, 14.507], [10.376, 1.359, 14.919], [8.542, 4.185, 19.101], [3.205, 4.241, 19.124], [3.146, 9.575, 17.157], [6.052, 2.53, 22.334], [9.825, 9.528, 20.948], [4.523, 4.228, 17.37], [5.016, 4.279, 15.505], [7.179, 2.437, 18.593], [4.905, 0.782, 22.757], [7.298, 6.038, 20.756], [6.05, 9.529, 22.337], [0.08, 5.065, 15.621], [3.286, 7.79, 19.069], [9.972, 0.848, 16.756], [0.801, 6.03, 22.33], [1.876, 2.543, 18.611], [1.667, 9.471, 18.524], [1.406, 7.298, 15.151], [3.464, 7.779, 21.225], [6.046, 6.03, 22.337], [0.696, 0.743, 18.561], [8.415, 5.672, 17.006], [8.711, 7.781, 21.239], [0.71, 4.472, 18.637], [7.296, 9.531, 20.752], [7.294, 5.893, 18.615], [4.58, 6.031, 20.938], [10.159, 4.283, 22.759], [8.54, 2.562, 16.965], [2.1, 7.783, 22.703], [5.83, 2.201, 16.97], [9.827, 6.033, 20.944], [1.939, 6.083, 18.676], [4.542, 0.722, 17.557], [0.745, 9.686, 16.451], [3.466, 4.281, 21.222], [5.677, 9.364, 17.43], [8.441, 9.993, 16.886], [2.053, 2.532, 20.74], [3.215, 0.837, 19.091], [2.1, 4.276, 22.697], [4.345, 7.807, 17.228], [3.468, 0.78, 21.223], [8.714, 4.282, 21.237], [10.16, 0.781, 22.757], [9.829, 2.533, 20.945], [0.805, 9.527, 22.329], [0.746, 7.672, 18.378], [8.717, 0.781, 21.234], [2.1, 0.777, 22.693], [3.282, 2.539, 17.137], [7.361, 9.708, 18.572], [2.05, 6.036, 20.744], [10.158, 7.778, 22.761], [7.302, 2.535, 20.75], [6.924, 2.898, 14.699], [2.998, 0.665, 15.012], [6.574, 5.32, 13.628], [1.603, 9.44, 13.142], [1.776, 2.416, 14.925], [0.701, 2.656, 16.92], [5.753, 6.444, 17.49], [4.407, 5.954, 14.287], [9.451, 7.759, 16.013]]}, "structure_after_r2SCAN": {"cell_angstrom": [10.5, 10.5, 28.0], "elements": "O O O O Si O O Si Si Si O O Si O O O O Si Si O O O O O Si Si O Si O O O O O Si Si Si O Si Si Si Si O O O O O O Si O O O O O O O O O O Si Si Si O O Si O O Si O O O Si O O O O O Hf O O Hf O O O O Hf O O O O O O O Hf O Hf O Hf O O Hf O O Hf Hf Hf Hf O Hf Hf O O Hf O O Hf O O O O O O Hf Hf O Hf O O O O O Hf Hf Hf O O Hf O Hf O O Hf O O O Ba O O O Y O O Y Ba", "tags": "101101000001100010010001011001010111111110001101100101011110111010010001211112222122122111112211122211121112211212122121211121121212222212211222111111111", "positions_angstrom": [[2.528, 6.84, 10.136], [8.428, 9.501, 7.385], [1.2, 2.496, 9.621], [3.378, 5.856, 16.95], [6.46, 1.243, 5.909], [7.155, 6.52, 11.335], [7.334, 5.438, 5.626], [0.918, 10.482, 6.423], [5.293, 10.36, 8.154], [8.407, 6.592, 6.084], [3.147, 2.494, 5.992], [0.566, 6.006, 13.073], [6.511, 7.901, 10.799], [2.041, 4.934, 5.962], [6.105, 4.55, 7.876], [6.341, 0.931, 7.501], [5.2, 10.431, 9.745], [0.314, 2.493, 8.236], [7.405, 8.448, 8.081], [1.671, 9.912, 10.29], [0.814, 1.424, 7.146], [8.409, 8.034, 5.254], [5.873, 8.886, 7.692], [4.589, 5.123, 10.114], [0.693, 5.272, 6.83], [5.233, 10.327, 11.358], [5.638, 1.338, 11.901], [3.574, 0.929, 6.037], [9.287, 2.164, 8.629], [5.289, 2.718, 9.605], [3.861, 0.274, 7.513], [3.78, 9.975, 11.885], [2.281, 0.068, 5.525], [0.525, 9.419, 9.238], [1.312, 5.721, 14.518], [10.496, 5.008, 11.969], [6.826, 3.699, 11.468], [1.041, 6.586, 9.598], [9.036, 1.204, 9.905], [7.339, 5.127, 12.147], [2.181, 10.204, 11.822], [7.872, 6.982, 7.576], [10.147, 10.115, 5.475], [5.003, 0.852, 5.239], [6.291, 9.167, 11.831], [0.152, 7.922, 9.67], [0.218, 3.897, 7.495], [6.325, 2.332, 10.779], [1.894, 1.333, 11.998], [9.927, 5.966, 6.059], [1.153, 6.205, 8.057], [5.048, 7.622, 10.167], [7.592, 0.254, 5.249], [4.181, 7.957, 15.125], [3.555, 4.084, 8.003], [7.485, 1.341, 10.236], [4.001, 6.436, 12.289], [8.927, 4.795, 12.256], [0.838, 2.275, 11.207], [6.264, 4.364, 6.244], [3.992, 6.506, 10.721], [9.694, 10.288, 9.54], [0.236, 5.478, 10.45], [4.898, 4.13, 8.916], [9.822, 1.709, 11.237], [6.743, 2.852, 5.794], [3.355, 4.049, 6.377], [0.823, 3.607, 12.121], [0.94, 9.397, 7.627], [4.732, 4.597, 5.689], [8.635, 9.6, 5.776], [7.522, 8.468, 9.678], [4.723, 9.456, 20.783], [6.109, 0.707, 18.845], [8.653, 0.779, 18.961], [6.198, 4.101, 18.533], [9.885, 4.113, 17.131], [7.492, 0.709, 22.543], [2.194, 9.454, 20.577], [0.952, 2.456, 22.165], [7.491, 7.712, 22.555], [8.218, 7.734, 18.812], [7.491, 4.205, 22.549], [5.048, 4.21, 22.592], [2.444, 9.229, 14.95], [5.048, 7.704, 22.594], [4.727, 2.458, 20.778], [2.527, 4.666, 14.346], [10.585, 1.278, 14.772], [8.696, 4.112, 18.934], [3.358, 4.168, 18.958], [3.292, 9.492, 17.024], [6.197, 2.456, 22.172], [9.97, 9.455, 20.786], [4.662, 4.145, 17.232], [5.084, 4.139, 15.35], [7.333, 2.358, 18.431], [5.05, 0.708, 22.594], [7.443, 5.965, 20.594], [6.195, 9.456, 22.175], [0.221, 5.033, 15.514], [3.437, 7.706, 18.916], [10.138, 0.782, 16.597], [0.946, 5.956, 22.168], [2.015, 2.471, 18.457], [1.818, 9.403, 18.389], [1.61, 7.22, 15.035], [3.608, 7.706, 21.063], [6.191, 5.957, 22.175], [0.85, 0.673, 18.399], [8.547, 5.598, 16.841], [8.856, 7.708, 21.076], [0.862, 4.415, 18.481], [7.441, 9.458, 20.59], [7.439, 5.821, 18.446], [4.726, 5.958, 20.775], [10.304, 4.21, 22.596], [8.679, 2.488, 16.785], [2.245, 7.709, 22.541], [5.967, 2.124, 16.832], [9.972, 5.96, 20.782], [2.091, 6.014, 18.512], [4.69, 0.634, 17.412], [0.9, 9.608, 16.317], [3.612, 4.207, 21.06], [5.835, 9.282, 17.285], [8.585, 9.938, 16.719], [2.198, 2.459, 20.577], [3.36, 0.755, 18.938], [2.245, 4.203, 22.534], [4.504, 7.738, 17.086], [3.613, 0.706, 21.06], [8.859, 4.208, 21.075], [10.305, 0.708, 22.594], [9.974, 2.46, 20.782], [0.95, 9.454, 22.167], [0.9, 7.596, 18.222], [8.862, 0.708, 21.072], [2.245, 0.704, 22.531], [3.41, 2.453, 16.982], [7.517, 9.637, 18.406], [2.195, 5.963, 20.581], [10.302, 7.704, 22.599], [7.447, 2.462, 20.588], [7.0, 2.769, 14.557], [3.197, 0.577, 14.88], [6.632, 5.249, 13.558], [1.621, 9.392, 13.076], [1.979, 2.343, 14.804], [0.83, 2.593, 16.784], [5.901, 6.355, 17.314], [4.493, 5.88, 14.233], [9.611, 7.698, 15.872]]}, "run_times": ["melt and quench of 2 cells with the learned potential PET-MAD, 64 runs (153 atoms): 1,870 to 5,090 s each on 4 vCPUs (AMD EPYC, Intel Xeon).", "r²SCAN relaxation, 128 runs (153 atoms): 103 to 1,250 s each on 16 vCPUs (AMD EPYC, Intel Xeon).", "HSE06 single point, 4 runs (153 atoms): 381 to 768 s each on 16 vCPUs (AMD EPYC, Intel Xeon)."]}